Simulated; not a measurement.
{"step": "Mo((CH3)3CN)2(N(CH3)2)2* → Mo((CH3)3CN)(N(CH3)2)2* + (CH3)3CN*", "covered_by": "Cl*, 8 in the cell, or 4.8 a nm²", "face": "tetragonal MoSi₂(112)", "about": "Part of a network of reactions for the thermal atomic layer deposition of MoSi2 on itself. The slab was cut from the crystal at rev-vdW-DF2's lattice (a = 3.215, c = 7.867 Å), and is 8.3 Å thick, with its lowest 57% of atoms held and Si outermost. In rev-vdW-DF2 it had the lowest surface energy of 19 endings of 9 low-index faces that aren't polar, each in its smallest cell, at chemical potentials midway between those of the film's equilibria with its two neighbouring solids. In rev-vdW-DF2's tests of this slab with Cl, CO and an adatom, a finer k-mesh than the energies' moved an energy of adsorption by up to 0.02 eV (1.8%), a wider cell (where the site was the same) by 0.03 eV (2.3%), and more held layers by 0.09 eV (7.4%), where the percentages are of those energies' mean size. Its outer atoms shift off their symmetric places, in patterns that lie within 0.02 eV a cell of one another. The film is taken to be this form of the crystal, though it may grow in another, or be amorphous.", "method": "Plane-wave PAW DFT in our DFT code. rev-vdW-DF2 made the structures and vibrations, from starts that learned potentials proposed, and r²SCAN+rVV10, optB88-vdW and RPBE are single points on those structures. optB88-vdW is close kin to rev-vdW-DF2, so their agreement shows little. RPBE has no dispersion, so it binds large fragments too weakly, to the slab and to each other. A star marks what is adsorbed. Energies are electronic, with no zero-point energy unless they say so. PET-MAD ran with D3 dispersion. The slab is Mo32Si80, with its lowest 64 atoms held, in a cell of 1.65 nm² by 27.5 Å, with a dipole correction. Its k-mesh is 2×2 shifted for structures and 2×2 shifted for energies, which are extrapolated from a Gaussian smearing of 0.2 eV. Each energy had a search for lower electronic states. rev-vdW-DF2's also tested for a magnet, and the other methods have spin only where it found one. In a bond or a structure the slab's atoms are marked (s) and the layer's (l), and z is from the slab's highest atom under the layer alone. Atoms count as bonded within 1.22 times the sum of their covalent radii plus 0.1 Å, and hollows of different stacking aren't told apart. Wavenumbers are with the slab held still, so by the reduced mass the stretch of a bond to one of its atoms is too low, by up to about half where that atom is much the lighter. The layer is held still too, so the stretch of a heavy atom's bond to one of its light atoms can be several times too low. The layer's copies are spectators, and whatever the equation names is added to them. Every structure has that same count, which stay whole on the slab but are arranged anew, and its energy is taken against the layer alone, as its own search arranged it, which needn't be the lowest way. What is added can squeeze the spectators into the rest of a small cell, which can cost more than on a wide face at this coverage. Only a metal atom that is added, bare or in a complex, may bond to spectators, and not if one of its ligands is their like. Any other bond to one counts as another species, and so as another step. Whether such a layer would form, or last at a process's temperature, isn't tested here. Each reactant and product is at its lowest found, in a cell of its own with the whole layer. But Mo((CH3)3CN)2(N(CH3)2)2* was sought by landing the free molecule, so a lower form may lie behind a barrier. A path may pass through such a form, and the values still count from the given one.", "the_layer_alone_in_rev-vdW-DF2": {"copies_by_their_bonds": {"Cl to 1 Si": 8}}, "search": "The learned potential PET-MAD began 18 scans and 40 guesses with the bonds half made, tried tops in 80 further arrangements of the spectators, and refined the lowest. DFT tried 2 of its lowest paths, and a lower one may exist. Moves between sites, of the spectators too, are taken to be faster than the step.", "known_errors": ["Against 15 barriers of small molecules on Ru, Rh, Ir and NiAl, derived from measurements (three are those of functionals that match molecular beams, one of them RPBE), the mean absolute error was 0.41 eV (46% of the mean size) in rev-vdW-DF2, 0.50 (55%) in r²SCAN+rVV10, 0.35 (39%) in optB88-vdW and 0.16 (18%) in RPBE. On average rev-vdW-DF2 put the 7 from the gas 0.56 eV (77%) too low, the 5 splittings on the surface 0.29 eV (31%) too low and the 3 recombinations 0.28 eV (22%) too high. In rev-vdW-DF2, 29 differences between them of over 0.2 eV (0.87 on average) were 58% off, and 86% had the right sign. So rev-vdW-DF2 missed our pass mark (0.2 eV and 25%, with differences under 50% off and 85% right in sign). RPBE met it. Trends between faces are barely tested. No measured case had a halogen, a precursor or a large ligand, or was on Mo or a silicide.", "In all 26 whole reactions that were checked against tabulated enthalpies (of metal halides, carbonyls and RuO₄), all four methods put the way from the gaseous precursor to the film too far uphill, by a mean 1.6 to 1.9 eV a molecule (47% to 57% of the mean size). Their spread doesn't show this error, and how it's shared among the steps is unknown.", "That check is of clean faces. Among spectators only two values were checked, water's binding among O on Ru and CO's barrier to burning among O on Rh (with 0.44 of a layer, against the measured 0.5), and the mean absolute error was 0.18 eV (20% of the mean size) in rev-vdW-DF2, 0.33 (37%) in r²SCAN+rVV10, 0.18 (21%) in optB88-vdW and 0.27 (30%) in RPBE. These are too few for a pass.", "A lower arrangement may exist. A fragment that is no step's reactant has seldom had such a start.", "Of 161 random states and tops on covered faces, a search twice as long from another seed found one lower by over 0.1 eV for 29 (18%), by 1.12 eV at most, and only a higher one for 25. It found one for 1 of the 2 that had none.", "In 14 random cases with no spin in the narrower cells, VASP's r²SCAN+rVV10 gave the saddles' heights over their two ends within 0.008 eV of this program's on average (1.0% of their mean size), and 0.04 eV at worst."], "outcome": "On the lowest proposed path DFT couldn't converge this step's saddle, so the barrier is only an estimate, which may be too high or too low. The top is no stationary point: DFT relaxed it with its reacting coordinates held where PET-MAD's path was highest, and with springs on any other bond within the adsorbate that was about to part. ", "in_rev-vdW-DF2": {"apart": {"Mo((CH3)3CN)2(N(CH3)2)2*": "Mo to 1 Mo; N to 1 Si (×2)"}, "at_the_top": {"bonds_to_the_slab_Å": {"Mo1–Si(s)": [2.49, 2.61, 2.95], "N29–Si(s)": [1.69], "N34–Si(s)": [1.9], "N43–Si(s)": [1.83]}, "own_bonds_Å": {"C2–C6": 1.54, "C6–C7": 1.54, "C6–C11": 1.54, "Mo1–N15": 1.75, "C6–N15": 1.46, "C16–C20": 1.53, "C20–C21": 1.55, "C20–C25": 1.53, "C20–N29": 1.48, "Mo1–N34": 2.22, "C30–N34": 1.48, "N34–C35": 1.47, "Mo1–N43": 2.25, "C39–N43": 1.48, "N43–C44": 1.47}, "bader_charge_e": -1.46, "bader_charges_e": {"Mo1": 1.3, "C2": 0.03, "C6": 0.35, "C7": 0.03, "C11": 0.01, "N15": -0.94, "C16": 0.04, "C20": 0.36, "C21": 0.03, "C25": 0.02, "N29": -1.48, "C30": 0.29, "N34": -1.36, "C35": 0.29, "C39": 0.29, "N43": -1.36, "C44": 0.3}, "work_function_eV": {"the_layer_alone": 5.84, "with_it": 4.3}, "wavenumbers_cm-1": "108i 59 72 90 102 111 119 128 132 135 145 162 168 172 181 185 193 207 217 230 241 253 261 279 284 297 303 313 318 326 332 347 355 378 386 394 402 406 433 457 459 478 486 507 517 536 546 548 563 788 795 883 901 905 907 913 918 941 956 987 1002 1005 1012 1014 1019 1020 1070 1081 1088 1109 1124 1136 1136 1137 1156 1173 1178 1180 1194 1202 1204 1331 1337 1343 1347 1370 1375 1377 1386 1403 1406 1412 1413 1416 1420 1423 1426 1428 1429 1431 1434 1438 1440 1444 1450 1454 1456 1465 1468 1471 1482 2907 2921 2933 2938 2941 2948 2950 2953 2962 2965 2979 3005 3009 3012 3017 3019 3023 3024 3033 3034 3053 3065 3068 3068 3071 3076 3083 3093 3132 3175", "to_the_nearest_spectators_Å": ["H31–Cl(l) 2.42", "H9–Cl(l) 2.59", "H45–Cl(l) 2.61"]}}, "notes": ["Mo((CH3)3CN)2(N(CH3)2)2* is bound differently on the clean face (Mo to 1 Mo and 2 Si; N to 1 Si (×2)), so the two faces' values are of unlike states.", "The clean face's top is no saddle.", "In RPBE the reactant lies above the free molecule at this structure, so barriers and rates from that state mean little there."], "doubts": ["Some of these results are doubtful; see the notes after them."], "notes_on_the_results": {"doubts": ["Mo((CH3)3CN)2(N(CH3)2)2*, with the layer, moves an atom of the slab by about 0.93 Å, so it doesn't simply lie on the face as that was cut.", "The top, with the layer, moves an atom of the slab by about 1.69 Å, so it doesn't simply lie on the face as that was cut."]}, "run_times": ["a search for a fragment's layers with the learned potential PET-MAD (136 atoms): 4,446 s on 16 vCPUs (AMD EPYC).", "anneals by molecular dynamics, and relaxations with a learned potential, and not DFT (120 atoms): 93 s on one shared H100.", "relaxations with a learned potential, and not DFT (120 atoms): 1 s on one shared H100.", "rev-vdW-DF2 relaxation of a slab in our DFT code, 5 runs (120 atoms): 126 to 366 s each on 16 vCPUs (AMD EPYC, Intel Xeon).", "rev-vdW-DF2 single point on a slab in our DFT code, with a search for lower electronic states, 4 runs (120 to 167 atoms): 126 to 407 s each on 16 vCPUs (AMD EPYC, Intel Xeon).", "a search for a fragment's poses with the learned potential PET-MAD (159 atoms): 3,012 s on 16 vCPUs (AMD EPYC).", "a search for a step's saddles with the learned potential PET-MAD, 2 runs (159 to 167 atoms): 4,918 to 7,167 s each on 16 vCPUs (Intel Xeon).", "a search for a fragment's poses among spectators with the learned potential PET-MAD (167 atoms): 3,442 s on 16 vCPUs (Intel Xeon).", "rev-vdW-DF2 search for a saddle and its ends in our DFT code, with the learned potential PET-MAD choosing the steps (167 atoms): 3,509 s on 16 vCPUs (AMD EPYC).", "r²SCAN+rVV10 single point on a slab in our DFT code, with a search for lower electronic states, 2 runs (120 to 167 atoms): 118 to 454 s each on 16 vCPUs (AMD EPYC, Intel Xeon).", "optB88-vdW single point on a slab in our DFT code, with a search for lower electronic states, 2 runs (120 to 167 atoms): 56 to 71 s each on 16 vCPUs (Intel Xeon).", "RPBE single point on a slab in our DFT code, with a search for lower electronic states, 2 runs (120 to 167 atoms): 32 to 56 s each on 16 vCPUs (AMD EPYC, Intel Xeon).", "rev-vdW-DF2 force constants of an adsorbate by finite differences in our DFT code, 8 runs (167 atoms): 751 to 2,366 s each on 16 vCPUs (AMD EPYC, Intel Xeon)."]}